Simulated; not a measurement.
{"formula": "FrTl2F7", "space_group": "Cmmm", "property": "refractive index and optical absorption", "method": {"name": "r²SCAN by independent particles, moved to HSE06's gap, without excitons, local fields, phonons or spin–orbit coupling", "program": "dft", "known_error": "In our tests on 54 crystals with direct gaps over 1.2 eV, it missed the refractive index measured below the gap by 3% on average, while Abbe numbers were about a quarter too high, and absorption near the edge was often only half the measured."}, "notes": ["If p, d or f levels of Tl form a band edge, spin–orbit coupling mixes them, which can brighten a weak or forbidden transition, though not one that parity forbids, and can shrink the spread between polarisations.", "The onsets share the error of HSE06's gap. In our tests on ten halides of Tl or Pb, HSE06 without spin–orbit coupling missed the measured gap by 0.3 eV on average, either way.", "The remaining notes are on the crystal's structure and ground state.", "Nearly all the compounds of Fr from which the hull is built are copies of like elements' compounds, so a missing competing phase is likelier than usual.", "The gap of a halide in r²SCAN is typically 25 to 35% too narrow, by our tests.", "With spin–orbit coupling a gap in r²SCAN is usually too narrow, so it needn't be nearer the real one than the gap without."], "caution": "Some of these results are doubtful; see the notes after them.", "values": {"refractive_index_at_long_wavelengths": 1.64, "electronic_permittivity": 2.69, "refractive_index_at_589_nm": 1.67, "refractive_index_at_589_nm_by_polarisation": {"along a": 1.68, "along b": 1.66, "along c": 1.65}, "birefringence_at_long_wavelengths": 0.025, "birefringence_at_589_nm": 0.028, "abbe_number": 33, "onset_of_direct_absorption_at_1_per_μm_eV": 4.41, "onset_above_band_gap_eV": 0.64, "onset_of_direct_absorption_at_10_per_μm_eV": 5.0, "direct_absorption_at_589_nm_per_μm": 0, "efficiency_of_an_ideal_solar_cell_0.5_μm_thick_by_direct_absorption_percent": 0.0}, "structure": {"cell": {"a": 6.847, "b": 11.731, "c": 4.401}, "sites": [["Fr", "2a", 0, 0, 0], ["Tl", "4j", 0, 0.3101, 0.5], ["F", "2c", 0.5, 0, 0.5], ["F", "4i", 0, 0.299, 0], ["F", "8q", 0.1891, 0.1486, 0.5]], "relaxed_in": "r²SCAN", "starting_structure": "a guess, made by putting other elements into another crystal's structure, with its cell estimated from like compounds, by learned potentials and a fit to DFT's volumes"}, "ground_state": {"method": "r²SCAN", "program": "dft", "energy_above_hull_meV_per_atom": 0, "magnetic_order": "none"}, "notes_on_the_results": {"notes": ["Every transition is moved up by 1.31 eV, which makes the least direct gap 3.94 eV, as in HSE06. The band gap in HSE06 is 3.77 eV, and without phonons nothing is absorbed between the two.", "The transition across r²SCAN's least direct gap, at Γ, is weak: its Kane energy 2|p|²/m is 0.09 eV, as a mean over polarisations (0.26 along a, 0.00 along b and 0.00 along c). The first transition at that point whose mean Kane energy is 1 eV or more lies 0.54 eV higher.", "Direct absorption that is under 1 per μm, but can still matter in a thick piece, begins at the least direct gap of 3.94 eV.", "Some polarisation reaches 1 per μm at 4.27 eV, and at 4.60 eV all of them do, a spread of 0.33 eV. By axis, it is first reached at 4.44 eV along a, 4.27 eV along b and 4.60 eV along c.", "Up to 11 eV, the mean ε₂, smoothed by 0.1 eV, has peaks of 1.8 at 6.4 eV and 1.8 at 7.4 eV.", "Spin–orbit coupling, which is left out, narrows the least direct gap by 0.34 eV, and may move the onsets by as much."]}, "run_times": {"this_property": ["HSE06 single point with band energies (10 atoms, 60 k-points, bands at 3 k-points): 29 s on 16 vCPUs (Intel Xeon).", "r²SCAN single point with independent-particle optics, 2 runs (10 atoms, 96 k-points): 20 s (1 k-point for the optics, 18 empty bands) and 7.2 min (36 empty bands, k·p interpolation between the k-points) on 4 vCPUs (Intel Xeon).", "Together these used 38 vCPU-minutes."]}}